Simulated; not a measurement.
{"formula": "RhSbTe", "space_group": "P2_13", "property": "infrared spectrum", "method": {"name": "r²SCAN, from the harmonic vibrations at Γ and the Born charges", "program": "dft", "known_error": "In our tests of r²SCAN on 200 measured infrared and Raman lines of 41 crystals, half of the frequencies were within 1.6% and nine in ten within 7%, soft ones worst, but no intensity was compared with a measurement."}, "notes": ["By symmetry, the optical modes are 3A + 3E, seen in Raman spectra alone; and 8T, seen in both Raman and infrared spectra.", "Only a few kinds of bond are examined in naming a mode's motion, so it may also stretch others.", "The lines are at their harmonic, transverse frequencies. Stability away from Γ wasn't calculated. Intensities are areas, averaged over directions and for a mole of the formula as it's written. A relative one has the largest as 100, and is null where symmetry forbids the line. Only the main shares of the kinetic energy are given.", "The values leave out spin–orbit coupling."], "caution": "The crystal's structure or ground state is in some doubt; see the notes after the results.", "structure": {"cell": {"a": 6.448}, "sites": [["Rh", "4a", 0.0021, 0.0021, 0.0021], ["Sb", "4a", 0.6266, 0.6266, 0.6266], ["Te", "4a", 0.3738, 0.3738, 0.3738]], "relaxed_in": "r²SCAN", "starting_structure": "a calculated one from the Materials Project"}, "values": {"infrared_active_lines": 8, "strongest_line_cm-1": 217, "its_intensity_km_per_mol": 703, "total_intensity_km_per_mol": 922, "highest_polar_longitudinal_frequency_cm-1": 236, "lines": [{"frequency_cm-1": 93, "symmetry": "T", "relative_intensity": 3, "raman_active": true, "kinetic_energy": "Te 41%, Sb 40%, Rh 19%"}, {"frequency_cm-1": 94, "symmetry": "A", "relative_intensity": null, "raman_active": true, "kinetic_energy": "Te 45%, Sb 44%"}, {"frequency_cm-1": 112, "symmetry": "E", "relative_intensity": null, "raman_active": true, "kinetic_energy": "Sb 36%, Te 34%, Rh 30%"}, {"frequency_cm-1": 140, "symmetry": "E", "relative_intensity": null, "raman_active": true, "kinetic_energy": "Te 53%, Sb 46%"}, {"frequency_cm-1": 144, "symmetry": "T", "relative_intensity": 10, "raman_active": true, "kinetic_energy": "Te 46%, Sb 39%"}, {"frequency_cm-1": 147, "symmetry": "T", "relative_intensity": 3, "raman_active": true, "kinetic_energy": "Te 50%, Sb 49%"}, {"frequency_cm-1": 171, "symmetry": "T", "relative_intensity": 3, "raman_active": true, "kinetic_energy": "Te 52%, Sb 47%"}, {"frequency_cm-1": 172, "symmetry": "A", "relative_intensity": null, "raman_active": true, "kinetic_energy": "Rh 51%, Sb 41%"}, {"frequency_cm-1": 176, "symmetry": "A", "relative_intensity": null, "raman_active": true, "kinetic_energy": "Te 47%, Rh 38%"}, {"frequency_cm-1": 178, "symmetry": "T", "relative_intensity": 7, "raman_active": true, "kinetic_energy": "Rh 91%", "motion": "stretches Rh–Sb and Rh–Te"}, {"frequency_cm-1": 193, "symmetry": "T", "relative_intensity": 3, "raman_active": true, "kinetic_energy": "Te 53%, Sb 41%"}, {"frequency_cm-1": 200, "symmetry": "T", "relative_intensity": 1, "raman_active": true, "kinetic_energy": "Rh 71%, Sb 23%", "motion": "stretches Rh–Sb and Rh–Te"}, {"frequency_cm-1": 207, "symmetry": "E", "relative_intensity": null, "raman_active": true, "kinetic_energy": "Rh 69%, Sb 19%", "motion": "stretches Rh–Sb and Rh–Te"}, {"frequency_cm-1": 217, "symmetry": "T", "relative_intensity": 100, "raman_active": true, "kinetic_energy": "Rh 67%, Sb 20%", "motion": "stretches Rh–Sb and Rh–Te"}]}, "ground_state": {"method": "r²SCAN", "program": "dft", "energy_above_hull_meV_per_atom": 0, "magnetic_order": "none"}, "notes_on_the_results": {"notes": ["The Born charges, as means over directions and each element's atoms, are −4.40 for Rh, 3.51 for Sb and 0.89 for Te. A line's dipole needn't follow from the mean Born charges, since their principal values run from −6.02 to −3.59 for Rh. A flat surface's strongest phonon polariton, at which the permittivity is −1, lies at 235 cm⁻¹.", "The remaining notes are on the crystal's structure and ground state.", "Without spin–orbit coupling, a narrow gap in r²SCAN of a compound of Sb, Te, Hg or Tl can be too wide as well as too narrow."]}, "run_times": {"this_property": ["r²SCAN DFPT Γ-point phonons, permittivity and Born charges with their ground state (12 atoms, 128 k-points, further k-points of its own for the field's response): 7 s on one H100 GPU."]}}